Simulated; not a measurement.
{"formula": "CsMg2Zn2P3", "space_group": "P-4m2", "property": "relaxed structure and formation energy", "method": {"name": "r²SCAN", "program": "dft", "known_error": "On compounds other than oxides and halides in our tests, it missed measured formation enthalpies by 0.06 eV per atom and volumes by 1.6% on average. Its competing phases and elements may have used any of our builds. Put on one zero, their energies agreed within 0.13 meV per atom in nine of ten, but about one magnetic run in fifty ended in another state."}, "notes": ["A learned potential took the relaxation's first steps, and DFT finished it. No distortion of lower symmetry was looked for, except any that an order of spins or orbitals brings, so the crystal may be unstable against one.", "The hull is built from a list of measured and predicted phases of these elements, in the same method. Most of those were relaxed by a learned potential and then loosely by DFT, which in a few left the potential's cell as it was.", "A label such as P1 counts that element's sites, in the structure's order.", "The gap in r²SCAN is typically 20 to 30% too narrow, by our tests."], "values": {"formation_energy_eV_per_atom": -0.631, "energy_above_hull_meV_per_atom": 6, "cohesive_energy_eV_per_atom": 2.78, "band_gap_eV": 1.5, "gap_is_direct": false, "least_direct_gap_eV": 1.67, "density_g_per_cm3": 3.64, "volume_Å3_per_atom": 23.12, "magnetic_order": "none", "dimensions_of_bonding": 3, "is_polar": false, "nearest_neighbours_Å": {"Zn–P": 2.42, "Mg–P": 2.49, "Cs–P": 3.8}, "neighbours": {"Cs": "8 P at 3.80 Å [CsP₈ cube]", "Mg": "4 P (2 at 2.49 and 2 at 2.60 Å) and 4 Zn at 2.97 Å [MgP₄ tetrahedron, angles 108 to 115°]", "Zn": "4 P (2 at 2.42 and 2 at 2.69 Å) and 4 Mg at 2.97 Å [ZnP₄ tetrahedron, uneven bonds, angles 103 to 120°]", "P1": "4 Mg at 2.60 Å and 4 Zn at 2.69 Å", "P2": "2 Zn at 2.42 Å, 2 Mg at 2.49 Å and 4 Cs at 3.80 Å"}, "lowest_mixture_of_other_formulas": [{"formula": "CsMg3ZnP3", "space_group": "Pmm2", "share_of_atoms": 0.5, "formation_energy_eV_per_atom": -0.719, "structure_is_from": "OQMD"}, {"formula": "CsMgZn3P3", "space_group": "Pmm2", "share_of_atoms": 0.5, "formation_energy_eV_per_atom": -0.522, "structure_is_from": "OQMD"}], "energy_above_that_mixture_meV_per_atom": -11}, "structure": {"cell": {"a": 4.195, "c": 10.509}, "sites": [["Cs", "1a", 0, 0, 0], ["Mg", "2g", 0, 0.5, 0.3537], ["Zn", "2g", 0, 0.5, 0.6595], ["P", "1d", 0, 0, 0.5], ["P", "2f", 0.5, 0.5, 0.2254]], "relaxed_in": "r²SCAN", "before_relaxation": {"source": "a calculated one from the Open Quantum Materials Database", "space_group": "P-4m2", "cell": {"a": 4.218, "c": 10.533}, "sites": [["Cs", "1a", 0, 0, 0], ["Mg", "2g", 0, 0.5, 0.3528], ["Zn", "2g", 0, 0.5, 0.6585], ["P", "1d", 0, 0, 0.5], ["P", "2f", 0.5, 0.5, 0.2244]]}}, "notes_on_the_results": {"notes": ["Through its 4 P, Mg shares edges with 5 Zn, and corners with 8 Mg (Mg–P–Mg 108 to 115°) and 2 Zn. Through its 4 P, Zn shares edges with 5 Mg, and corners with 2 Mg and 8 Zn (Zn–P–Zn 103 to 120°). That count leaves out Cs.", "The formation energy is relative to bcc Cs, hcp Mg, hcp Zn and black P (measured enthalpies usually start from red P or else from white P, which lies higher).", "The crystal lies 6 meV per atom above another structure of this formula, one from OQMD in space group Pmmm. That structure has a formation energy of −0.637 eV per atom and 23.2 Å³ per atom, and is listed with 8 atoms in its primitive cell. On its own mesh of k-points, that structure's gap is 1.4 eV in r²SCAN.", "No moments survive from a start with parallel spins.", "The band gap is indirect, from a point near k = (0.05, 0.03, 0) to M. The least direct gap lies at Γ. Here k is in the reciprocal axes of the conventional cell."]}, "run_times": {"relaxation_and_ground_state": ["The learned potential PET-MAD, first guess at the structure, which DFT may not use (8 atoms): 9 s on 4 vCPUs (AMD EPYC).", "r²SCAN single point, 2 runs (8 atoms): 18 s (64 k-points, spin-polarised) and 18 s (196 k-points) on 4 vCPUs (Intel Xeon).", "r²SCAN relaxation (8 atoms, 64 k-points, 4 steps): 16 s on 4 vCPUs (Intel Xeon).", "r²SCAN single point with band energies, 4 runs (8 atoms, 64 k-points): from 7 s (bands at 12 k-points) to 23 s (bands at 58 k-points) on 4 vCPUs (Intel Xeon), summing to 58 s.", "Together these used 7.9 vCPU-minutes."]}}